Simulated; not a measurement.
{"formula": "NiSb2O4", "space_group": "P4_2/mbc", "property": "electronic permittivity and Born charges", "method": {"name": "HSE06 perturbation theory, with the ions held, on the structure from r²SCAN+U (U = 2.4 eV on Ni), in its magnetic order", "program": "dft", "known_error": "In our tests of HSE06 on 15 magnetic insulators, beside four in which it gave no value or didn't finish, the electronic permittivity was typically 6% from the measured one, and no crystal's mean error was much over 10%, except in two compounds of Eu, whose values were 20 and 51% too high."}, "notes": ["The indices and the reflectance, at normal incidence, hold well below the gap and above the vibrations, and the polarisability is by Clausius and Mossotti's relation. A single permittivity is a mean over directions, and the single index and the reflectance follow from the mean electronic permittivity. The principal indices are listed lowest first, and the birefringence is their spread.", "Tensors have x along a and y in the plane of a and b, and a Born tensor is that of the atom at its site's listed position, with a row for each direction of the field. An element's sites are numbered in the structure's order.", "The structure's stability wasn't tested in HSE06.", "The values leave out spin–orbit coupling.", "The remaining notes are on the crystal's structure and ground state.", "In our tests on oxides of divalent Mn or Ni, the gap in r²SCAN with a U was mostly too narrow, by up to 1.8 eV.", "r²SCAN+U can choose the wrong magnetic order, or give one to a crystal that really has none."], "caution": "Some of these results are doubtful; see the notes after them.", "values": {"electronic_permittivity": 4.53, "refractive_index": 2.13, "principal_refractive_indices": [2.109, 2.109, 2.167], "birefringence": 0.058, "reflectance_below_the_gap": 0.13, "electronic_polarisability_Å3_per_formula_unit": 13.7, "electronic_permittivity_tensor": [[4.45, 0, 0], [0, 4.45, 0], [0, 0, 4.7]], "born_charges_e": [{"site": "Ni", "mean": 2.2, "tensor": [[2.23, -0.1, 0], [-0.1, 2.23, 0], [0, 0, 2.12]]}, {"site": "Sb", "mean": 3.24, "tensor": [[2.8, -0.65, 0], [-0.57, 3.4, 0], [0, 0, 3.53]]}, {"site": "O1", "mean": -2.2, "tensor": [[-1.84, -0.11, 0.57], [-0.11, -1.84, -0.57], [1.08, -1.08, -2.94]]}, {"site": "O2", "mean": -2.14, "tensor": [[-1.52, 0.54, 0], [-0.07, -3.24, 0], [0, 0, -1.65]]}]}, "structure": {"cell": {"a": 8.436, "c": 5.948}, "sites": [["Ni", "4d", 0, 0.5, 0.25], ["Sb", "8h", 0.1645, 0.1725, 0], ["O", "8g", 0.1767, 0.6767, 0.25], ["O", "8h", 0.1367, 0.4011, 0]], "relaxed_in": "r²SCAN+U (U = 2.4 eV on Ni)", "starting_structure": "a measured one from the Crystallography Open Database"}, "ground_state": {"method": "r²SCAN+U", "program": "dft", "energy_above_hull_meV_per_atom": 0, "magnetic_order": "antiferromagnetic"}, "notes_on_the_results": {"notes": ["The field's k-mesh was a little too coarse. So HSE06's response is corrected by half of the change that PBEsol+U shows from that mesh to a converged one, since HSE06's electronic permittivity changed by about that share in our tests. Uncorrected, the mean electronic permittivity is 4.52."]}, "run_times": {"this_property": ["HSE06 single point (28 atoms, 3×3×3 k-mesh, spin-polarised): 71 s on 16 vCPUs (AMD EPYC).", "HSE06 DFPT permittivity and Born charges with their ground state (28 atoms, 3×3×3 k-mesh, spin-polarised): 52 min on 32 vCPUs (AMD EPYC).", "PBEsol+U single point (28 atoms, 24 k-points, spin-polarised): 25 s on 4 vCPUs (AMD EPYC).", "PBEsol+U single point (28 atoms, 175 k-points, spin-polarised): 28 s on 16 vCPUs (AMD EPYC).", "PBEsol+U single point with band energies, 2 runs (28 atoms, 175 k-points, spin-polarised): 37 s (bands at 43 k-points) and 55 s (bands at 80 k-points) on 16 vCPUs (AMD EPYC).", "PBEsol+U DFPT permittivity and Born charges with their ground state, 2 runs (28 atoms, spin-polarised): 4.9 min (3×3×3 k-mesh) and 9.5 min (54 k-points, 96-point k-mesh for the field's response in a reduced basis) on 16 vCPUs (AMD EPYC).", "Together these used 32 vCPU-hours."]}}